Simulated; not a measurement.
{"material": "amorphous SiO₂/largely crystalline HfO₂ with an oxide layer of 75% P and 25% Dy", "family": "dipole layers between amorphous silica and largely crystalline hafnia", "design": {"dopant": "Dy", "codopant": "P", "share": 75}, "added_cations_1e14_per_cm2": {"Dy": 1.81, "P": 5.44}, "method": "Learned potentials made this structure. NEP89 quenched the two films, and PET-MAD relaxed them, and then, with every mass set to 25 u, melted the middle of the stack at 5000 K, held it at 3200 K for 4.5 ps, cooled it to 1400 K in 9 ps and then to 100 K, and relaxed it. r²SCAN in our DFT code at 500 eV (PAW, Γ point, dipole correction) then relaxed it for up to 12 steps, towards 0.12 eV/Å. Atoms tagged 0 stayed where the potentials put them, and those tagged 2 moved as one body. The undoped stacks' and crystalline oxides' values were calculated beforehand in our DFT code, with the same PAW files. A threshold shift is the vacuum step of a blank, which is the same stack with a layer of HfO₂, less this stack's. The learned potential is poor for open 4f shells, so it melted Y in place of Dy, and only the DFT relaxation tells the two apart. There Dy is trivalent, with its 4f electrons held in the core, so their levels are left out of the gap. In trials with P alone, no chain of bonds joined the silica to the hafnia in 3 of 16 cells. The shift of such a cell is that of two separate faces with the oxide between them, and not of a bonded gate stack.", "check_against_measurements": "This method missed its check: for six elements, differences between mean shifts were 0.32 V off, where 0.25 was allowed and predicting no change gives 0.44. That supports a large change's direction, and not its size. The other quantities are unchecked. Measured with Dy alone, in other stacks: about −0.25 V from a 1 nm cap, of which an unknown share reached the interface (Van Elshocht et al., Journal of Vacuum Science and Technology B 27, 209, 2009). No measured shift was compared for P.", "limits": "There is no silicon channel, gate metal or fixed charge, and the layer was put at the interface by hand. The potentials have no explicit long-range electrostatics. PET-MAD's energies favour large dipoles more than r²SCAN's do, so it probably exaggerates differences between layers. The slab's free faces can set its gap. The melt's height is fixed by an assumed volume for each oxide, which the added thickness mostly repeats.", "note": "This is one small glass. Its step scatters from glass to glass by 0.6 to 1.2 V, depending on the layer, so only the mean of many is a prediction. A state's shares are as our DFT code divides it among the atoms, and another division would give other shares.", "caution": "Some of these results are doubtful; see the notes after them.", "zero_of_the_shifts": "The blank only adds HfO₂ to HfO₂, which should shift nothing, yet its vacuum step lies 0.26 ± 0.05 V from that of the stack with no layer, for an unknown cause. So the zero of these shifts is unsure by about that much, and those from the blank were mostly more negative than the measured ones.", "threshold_shift_of_all_cells_V": {"mean": -0.463, "standard_error": 0.103, "cells": 126, "mean_from_the_stack_with_no_layer": -0.189}, "r2SCAN": {"vacuum_step_hafnia_less_silica_eV": -1.588, "slab_gap_eV": 3.755, "highest_filled_state_shares": {"O": 0.95, "Si": 0.0, "Hf": 0.01, "P": 0.04, "Dy": 0.0}, "lowest_empty_state_shares": {"O": 0.39, "Si": 0.0, "Hf": 0.61, "P": 0.0, "Dy": 0.0}, "threshold_shift_V": 0.443, "largest_force_left_eV_per_angstrom": 0.114, "dopants": {"Dy": {"effective_coordination_number": 5.59, "oxygen_bond_angstrom": 2.276, "share_of_its_oxygens_on_Si": 0.33, "share_of_its_oxygens_on_Hf": 0.67}, "P": {"effective_coordination_number": 3.91, "oxygen_bond_angstrom": 1.536, "share_of_its_oxygens_on_Si": 0.18, "share_of_its_oxygens_on_Hf": 0.59}}, "Si_O_Si_bridges": 44, "oxygens_on_one_Si": 8, "O_O_bonds": 0}, "structure_from_the_learned_potentials": {"cell_angstrom": [10.5, 10.5, 30.0], "elements": "O O O O O O O O O Si O O Si Si O Si Si Si O O O O O O O Si O O O O O Si O O O O O O O O O O Si Si Si O Si O O O Si O O O Si Si O O Si Si Si O Si O Si Si O O Si O Si Si O Hf O O Hf Hf Hf O O Hf Hf O O O O Hf O O O O Hf Hf Hf Hf Hf O O O O Hf Hf O O O Hf O Hf O O O Hf Hf O O Hf O O Hf O Hf O O O Hf Hf O O O O O O Hf O O O O O O O O O O P O O O Dy O O O O P O O O P O O O O P O P O P Dy O O", "tags": "01101110110101000101001000100111001000011100110111111101000100000100111121112212122111121122111111222112222212221121222222121221111122122212111111111111111111111111111111", "positions_angstrom": [[2.528, 2.356, 7.762], [2.837, 7.984, 11.021], [9.488, 0.557, 10.494], [9.384, 2.866, 5.489], [2.966, 2.582, 12.486], [1.097, 4.294, 11.635], [8.609, 2.817, 18.964], [5.701, 1.542, 8.147], [3.278, 0.043, 11.782], [1.664, 7.824, 9.922], [9.777, 0.232, 5.759], [0.846, 6.607, 10.524], [1.121, 2.605, 8.536], [10.164, 1.893, 11.055], [4.651, 5.591, 5.219], [5.046, 5.304, 8.374], [5.757, 1.38, 6.534], [9.84, 9.658, 9.794], [10.267, 6.33, 7.575], [9.136, 3.071, 11.324], [6.161, 8.542, 7.877], [0.676, 4.146, 8.379], [6.758, 7.814, 10.426], [8.3, 8.687, 6.207], [2.06, 7.514, 8.36], [2.782, 2.344, 6.143], [0.485, 1.767, 12.472], [6.246, 7.569, 5.434], [6.214, 5.723, 7.342], [7.739, 7.249, 12.705], [0.9, 9.25, 9.892], [10.49, 5.416, 11.166], [2.756, 3.814, 5.455], [6.211, 10.37, 6.06], [6.801, 2.159, 10.393], [10.495, 1.789, 7.694], [9.468, 9.701, 8.213], [2.093, 6.323, 6.05], [4.251, 1.66, 5.921], [4.762, 9.272, 9.998], [0.975, 2.132, 10.051], [9.093, 8.582, 10.752], [6.706, 8.83, 6.38], [8.045, 3.649, 6.076], [3.895, 9.121, 11.356], [4.161, 2.018, 10.229], [3.29, 5.213, 6.038], [7.948, 4.631, 13.844], [1.778, 4.901, 16.217], [4.804, 6.67, 9.225], [3.922, 1.528, 11.736], [5.49, 4.056, 9.283], [7.237, 9.874, 12.181], [9.822, 5.859, 12.564], [1.117, 7.121, 7.089], [6.605, 0.535, 13.125], [1.428, 1.684, 5.494], [7.371, 4.934, 5.247], [9.78, 4.975, 8.341], [1.436, 3.058, 12.622], [6.162, 5.963, 5.736], [6.855, 2.518, 6.099], [9.676, 9.382, 6.642], [8.59, 4.231, 7.515], [10.389, 1.69, 6.063], [5.634, 8.068, 9.318], [3.717, 4.89, 7.568], [0.492, 8.458, 6.397], [7.716, 8.412, 11.576], [9.404, 5.2, 9.92], [5.556, 2.415, 9.475], [8.569, 6.131, 13.558], [3.585, 9.094, 24.781], [6.882, 1.785, 18.189], [10.498, 2.743, 20.832], [7.232, 3.919, 17.324], [1.836, 2.693, 24.35], [1.836, 7.942, 24.348], [1.633, 1.724, 20.722], [7.088, 6.653, 24.717], [2.234, 5.198, 18.947], [3.585, 5.278, 23.25], [5.336, 7.941, 24.349], [1.521, 1.782, 18.656], [0.119, 0.206, 21.055], [7.594, 1.747, 13.595], [9.479, 3.639, 16.644], [0.089, 0.029, 23.25], [0.129, 5.593, 21.182], [5.94, 8.559, 20.038], [0.084, 3.844, 24.774], [5.335, 9.409, 22.961], [1.929, 6.443, 20.589], [5.131, 1.478, 20.698], [4.039, 4.225, 19.289], [7.819, 3.009, 15.347], [7.387, 9.016, 18.651], [3.883, 8.691, 15.045], [0.087, 6.654, 24.717], [3.587, 1.404, 24.723], [1.836, 4.158, 22.959], [4.77, 7.339, 16.411], [5.268, 6.815, 20.614], [8.838, 9.412, 22.957], [1.838, 1.431, 22.769], [8.839, 6.683, 22.763], [8.836, 2.691, 24.343], [0.087, 9.096, 24.775], [9.043, 1.361, 20.626], [7.083, 3.842, 24.77], [5.333, 1.43, 22.763], [7.087, 1.402, 24.714], [8.874, 6.27, 20.498], [1.396, 6.584, 17.553], [5.336, 6.68, 22.765], [0.831, 7.378, 19.236], [5.334, 2.692, 24.344], [8.835, 4.161, 22.956], [8.842, 1.433, 22.761], [0.085, 5.277, 23.248], [1.838, 6.68, 22.765], [7.086, 0.026, 23.248], [3.624, 2.87, 17.74], [3.586, 3.845, 24.776], [3.718, 5.344, 21.111], [7.085, 5.278, 23.248], [3.586, 0.027, 23.254], [3.053, 7.616, 17.388], [5.772, 3.019, 19.522], [5.09, 5.887, 18.835], [3.409, 2.762, 20.618], [3.525, 0.209, 20.936], [1.839, 9.406, 22.957], [8.837, 7.944, 24.345], [7.059, 5.672, 21.075], [3.586, 6.653, 24.72], [0.086, 1.403, 24.72], [5.334, 4.159, 22.954], [8.562, 8.029, 19.877], [7.086, 9.094, 24.774], [7.083, 0.825, 21.167], [5.793, 10.203, 14.301], [5.646, 8.641, 17.525], [3.422, 7.808, 20.412], [5.123, 8.8, 14.162], [1.152, 3.58, 14.184], [7.396, 1.413, 16.358], [8.268, 8.102, 17.052], [3.955, 9.362, 18.934], [3.089, 0.394, 17.34], [8.844, 6.663, 15.061], [9.088, 5.271, 18.622], [5.134, 4.509, 13.19], [2.568, 1.777, 17.546], [4.761, 5.473, 15.586], [8.221, 0.346, 18.875], [9.238, 9.184, 14.949], [9.234, 8.02, 15.839], [6.032, 7.728, 14.723], [0.115, 7.574, 16.421], [1.777, 2.315, 16.212], [5.84, 3.258, 15.225], [4.883, 4.285, 14.642], [4.784, 8.582, 12.651], [8.682, 3.989, 17.917], [5.377, 1.446, 12.493], [2.032, 3.661, 15.44], [7.156, 3.408, 12.011], [3.476, 3.528, 14.891], [5.504, 0.5, 18.904]]}, "structure_after_r2SCAN": {"cell_angstrom": [10.5, 10.5, 30.0], "elements": "O O O O O O O O O Si O O Si Si O Si Si Si O O O O O O O Si O O O O O Si O O O O O O O O O O Si Si Si O Si O O O Si O O O Si Si O O Si Si Si O Si O Si Si O O Si O Si Si O Hf O O Hf Hf Hf O O Hf Hf O O O O Hf O O O O Hf Hf Hf Hf Hf O O O O Hf Hf O O O Hf O Hf O O O Hf Hf O O Hf O O Hf O Hf O O O Hf Hf O O O O O O Hf O O O O O O O O O O P O O O Dy O O O O P O O O P O O O O P O P O P Dy O O", "tags": "01101110110101000101001000100111001000011100110111111101000100000100111121112212122111121122111111222112222212221121222222121221111122122212111111111111111111111111111111", "positions_angstrom": [[2.528, 2.356, 7.762], [2.875, 7.99, 11.032], [9.536, 0.555, 10.505], [9.384, 2.866, 5.489], [3.049, 2.567, 12.446], [1.192, 4.29, 11.561], [8.952, 2.933, 18.792], [5.701, 1.542, 8.147], [3.368, 0.009, 11.832], [1.708, 7.845, 9.921], [9.777, 0.232, 5.759], [0.898, 6.61, 10.483], [1.121, 2.605, 8.536], [10.22, 1.888, 11.056], [4.651, 5.591, 5.219], [5.046, 5.304, 8.374], [5.757, 1.38, 6.534], [9.895, 9.668, 9.782], [10.267, 6.33, 7.575], [9.217, 3.092, 11.299], [6.161, 8.542, 7.877], [0.676, 4.146, 8.379], [6.846, 7.766, 10.379], [8.3, 8.687, 6.207], [2.06, 7.514, 8.36], [2.782, 2.344, 6.143], [0.548, 1.796, 12.472], [6.246, 7.569, 5.434], [6.214, 5.723, 7.342], [7.847, 7.222, 12.648], [0.96, 9.28, 9.876], [10.567, 5.411, 11.128], [2.756, 3.814, 5.455], [6.211, 10.37, 6.06], [6.865, 2.169, 10.346], [10.495, 1.789, 7.694], [9.468, 9.701, 8.213], [2.093, 6.323, 6.05], [4.251, 1.66, 5.921], [4.834, 9.246, 10.04], [1.021, 2.11, 10.044], [9.176, 8.563, 10.718], [6.706, 8.83, 6.38], [8.045, 3.649, 6.076], [3.969, 9.084, 11.397], [4.218, 1.97, 10.225], [3.29, 5.213, 6.038], [8.099, 4.647, 13.793], [2.032, 4.926, 16.121], [4.825, 6.661, 9.242], [4.005, 1.491, 11.735], [5.491, 4.053, 9.279], [7.302, 9.848, 12.104], [9.972, 5.874, 12.548], [1.117, 7.121, 7.089], [6.707, 0.518, 13.062], [1.428, 1.684, 5.494], [7.371, 4.934, 5.247], [9.78, 4.975, 8.341], [1.533, 3.069, 12.562], [6.162, 5.963, 5.736], [6.855, 2.518, 6.099], [9.676, 9.382, 6.642], [8.59, 4.231, 7.515], [10.389, 1.69, 6.063], [5.676, 8.047, 9.324], [3.717, 4.89, 7.568], [0.492, 8.458, 6.397], [7.797, 8.386, 11.525], [9.425, 5.216, 9.922], [5.587, 2.415, 9.468], [8.708, 6.149, 13.513], [3.934, 9.162, 24.59], [7.238, 1.867, 18.044], [10.865, 2.809, 20.647], [7.538, 3.98, 17.143], [2.185, 2.761, 24.16], [2.185, 8.01, 24.158], [1.984, 1.778, 20.541], [7.436, 6.721, 24.526], [2.555, 5.269, 18.776], [3.934, 5.346, 23.06], [5.685, 8.009, 24.158], [1.839, 1.739, 18.492], [0.461, 0.268, 20.872], [7.722, 1.736, 13.473], [9.771, 3.67, 16.437], [0.438, 0.096, 23.059], [0.469, 5.652, 21.003], [6.254, 8.632, 19.889], [0.432, 3.912, 24.584], [5.683, 9.476, 22.77], [2.264, 6.51, 20.404], [5.474, 1.546, 20.514], [4.348, 4.289, 19.086], [8.063, 3.006, 15.181], [7.7, 9.14, 18.488], [4.08, 8.615, 15.079], [0.436, 6.722, 24.526], [3.936, 1.472, 24.532], [2.185, 4.225, 22.768], [5.084, 7.251, 16.456], [5.616, 6.879, 20.418], [9.187, 9.48, 22.766], [2.187, 1.499, 22.578], [9.188, 6.751, 22.572], [9.185, 2.759, 24.153], [0.436, 9.163, 24.584], [9.402, 1.432, 20.439], [7.432, 3.91, 24.579], [5.681, 1.497, 22.572], [7.436, 1.47, 24.523], [9.235, 6.353, 20.287], [1.677, 6.648, 17.389], [5.685, 6.748, 22.575], [1.08, 7.398, 19.083], [5.683, 2.76, 24.153], [9.184, 4.228, 22.765], [9.19, 1.5, 22.57], [0.434, 5.345, 23.058], [2.187, 6.747, 22.575], [7.435, 0.094, 23.057], [3.883, 2.931, 17.574], [3.935, 3.913, 24.586], [4.085, 5.4, 20.903], [7.434, 5.345, 23.058], [3.935, 0.095, 23.064], [3.341, 7.663, 17.34], [6.084, 3.103, 19.342], [5.383, 6.006, 18.552], [3.735, 2.834, 20.417], [3.876, 0.279, 20.753], [2.188, 9.474, 22.766], [9.186, 8.012, 24.154], [7.411, 5.756, 20.855], [3.934, 6.72, 24.53], [0.435, 1.471, 24.53], [5.682, 4.226, 22.764], [8.864, 8.107, 19.684], [7.435, 9.161, 24.583], [7.426, 0.903, 20.98], [5.932, 10.174, 14.255], [5.962, 8.678, 17.406], [3.758, 7.864, 20.248], [5.28, 8.751, 14.167], [1.318, 3.642, 14.115], [7.689, 1.421, 16.229], [8.616, 8.315, 16.876], [4.283, 9.434, 18.771], [3.462, 0.445, 17.149], [9.022, 6.692, 15.007], [9.411, 5.363, 18.379], [5.345, 4.501, 13.102], [2.871, 1.794, 17.371], [4.994, 5.442, 15.504], [8.6, 0.447, 18.718], [9.564, 9.152, 14.656], [9.529, 8.076, 15.648], [6.244, 7.709, 14.695], [0.407, 7.612, 16.221], [2.024, 2.325, 16.081], [6.057, 3.222, 15.128], [5.106, 4.263, 14.556], [4.884, 8.52, 12.663], [9.0, 4.064, 17.707], [5.467, 1.439, 12.474], [2.252, 3.688, 15.328], [7.219, 3.439, 11.937], [3.682, 3.542, 14.757], [5.892, 0.547, 18.744]]}, "notes_on_the_results": {"known_limit": "Where our DFT code holds a lanthanide's 4f shell in the core, it uses pslibrary's PAW files with an added f projector. That projector was set by agreement with VASP, so a repeat in VASP isn't wholly independent. "}, "run_times": ["melt and quench of 2 cells with the learned potential PET-MAD, 64 runs (170 atoms): 3,767 to 6,128 s each on 4 vCPUs (AMD EPYC).", "r²SCAN relaxation in our DFT code, 128 runs (170 atoms): 126 to 942 s each on 16 vCPUs (AMD EPYC, Intel Xeon).", "HSE06 single point in our DFT code, 4 runs (170 atoms): 458 to 932 s each on 16 vCPUs (AMD EPYC, Intel Xeon)."]}